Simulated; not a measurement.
{"formula": "Bi12TiO20", "space_group": "I23", "property": "point defect", "of": {"defect": "Bi on Ti's site"}, "method": {"name": "HSE06 supercell at one k-point, with the atoms held where r²SCAN left them after a search in PBEsol, and corrected for its size", "program": "VASP 6.6.1, with our DFT code for the band gap and the permittivities, and pydefect 0.10.1 for the correction", "known_error": "This sort of defect wasn't checked systematically, but donors' levels deeper than 0.1 eV were 0.3 eV from measured ones on average, and anion vacancies' 0.5 eV."}, "notes": ["Charges from +1 to −1 were calculated, in a supercell of 66 atoms whose images lie 10.2 Å apart. There, at one mean-value k-point, away from Γ, VASP relaxed twelve defect structures with PBEsol, and then, with r²SCAN, the best at each charge that the defect held. A relaxation stops, often at its first step in the second functional, once it is predicted to gain under 4 meV more in the first or 8 meV in the second, and that gain is counted. One that runs out of steps may have up to 50 meV left. The size correction (after Kumagai and Oba) uses a static permittivity of 42.", "Only the nearest neighbours are listed, so longer bonds may be left out.", "In such a compound of Bi and Ti, HSE06's gap may be too wide as well as too narrow, and the levels' depths err with it.", "The remaining notes are on the crystal's structure and ground state.", "With spin–orbit coupling a gap in r²SCAN is usually too narrow, so it needn't be nearer the real one than the gap without."], "caution": "Some of these results are doubtful; see the notes after them.", "structure": {"cell": {"a": 10.216}, "sites": [["Bi", "24f", 0.0159, 0.1769, 0.3189], ["Ti", "2a", 0, 0, 0], ["O", "8c", 0.1932, 0.1932, 0.1932], ["O", "8c", 0.3967, 0.3967, 0.3967], ["O", "24f", 0.0125, 0.3667, 0.7479]], "relaxed_in": "r²SCAN", "starting_structure": "a calculated one from the Materials Project"}, "values": {"host_band_gap_eV": 3.53, "stable_charges": null, "transition_levels": [{"charges": "+1/-1", "above_valence_band_eV": null, "below_conduction_band_eV": null}]}, "ground_state": {"method": "r²SCAN", "program": "our DFT code", "energy_above_hull_meV_per_atom": 0, "magnetic_order": "none"}, "notes_on_the_results": {"notes": ["VASP then ran HSE06 on two of the defect's structures and on the perfect cell, with the atoms held. Those are the states that were stable in r²SCAN or might become so, and the hybrid hasn't tested any other charge. The valence-band top is the perfect cell's highest level, moved by r²SCAN's step from its k-point to the true top, and the gap of 3.5 eV is HSE06's by our DFT code. These values leave out spin–orbit coupling, which narrows the ground state's gap by 0.29 eV.", "As the Fermi level rises through the gap, the defect's charge seems to go from +1 to −1. (+1/−1) isn't settled: at a charge of 0, the search for a trapped hole found only one that has at most a quarter of its orbital on any one atom, and whose depth this method can't give. Such a carrier can still be a small polaron that one atom shares with its neighbours. By r²SCAN or r²SCAN+rVV10, with the self-interaction taken out, most that we examined had over two thirds of their orbital on seven atoms. Whatever that state's energy, the charges +1 and −1 cross 1.49 eV above the valence-band top and 2.04 eV below the conduction-band bottom, so the acceptor level is at least that deep. The charge of +1 may not be stable at all, since the state at a charge of 0 may lie lower.", "Counting from the valence-band top, the study from r²SCAN's energies, in the same gap, has (+1/−1) unsettled at 1.39 eV.", "At a charge of +1, it has 5 O at 2.04 to 2.30 Å, where Ti had 4 O at 1.83 Å, and lies 0.3 Å off the site, and one O atom has moved 0.8 Å towards the defect's site. At a charge of −1, it has 4 O at 2.22 to 2.27 Å, where Ti had 4 O at 1.83 Å.", "The remaining notes are on the crystal's structure and ground state.", "The ground state's band edges weren't searched for again with spin–orbit coupling, so its gap with that may be too wide.", "Without spin–orbit coupling, a wide gap in r²SCAN of an oxide of Bi is typically within about 10% of the measured edge of absorption."]}, "run_times": {"this_property": ["Our DFT code, r²SCAN single point (33 atoms, 5×5×5 k-mesh): 18 s on 16 vCPUs (AMD EPYC).", "Our DFT code, HSE06 single point with band energies (33 atoms, 3×3×3 k-mesh, bands at 2 k-points): 2.4 min on 16 vCPUs (AMD EPYC).", "Our DFT code, r²SCAN single point with band energies (33 atoms, 32 k-points, bands at 4 k-points): 29 s on 4 vCPUs (AMD EPYC).", "Our DFT code, r²SCAN DFPT Γ-point phonons, permittivity and Born charges with their ground state (33 atoms, 3×3×3 k-mesh, further k-points of its own for the field's response): 3.2 min on 16 vCPUs (AMD EPYC).", "pydefect, finite-size charge corrections, 18 runs: 2 to 4 s each on 4 vCPUs (AMD EPYC), summing to 48 s.", "Its runs, timed or not, include those on the perfect crystal, and the semilocal search for the defect's structures."]}}